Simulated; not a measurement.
{"formula": "Li2HgP4O12", "space_group": "P2_1/c", "property": "spin–orbit splittings at the band edges", "method": {"name": "r²SCAN with spin–orbit coupling", "program": "dft", "known_error": "In our tests on 11 semiconductors with no atom heavier than tellurium, r²SCAN's split-off energies were typically 5% under the measured ones (in Carrier and Wei, arXiv:cond-mat/0403409), while its gaps are usually too narrow, and its spin splittings have had only one test against measurement (Sakano et al., arXiv:1205.3005)."}, "notes": ["The bands, and so the gap, were made self-consistent with spin–orbit coupling, with no atom moved.", "The crystal has an inversion, which with time reversal keeps every level twofold, so no band's spins are split.", "Coordinates of k are in the reciprocal axes of the conventional cell.", "The remaining notes are on the crystal's structure and ground state.", "The gap in r²SCAN is typically 20 to 30% too narrow, by our tests."], "values": {"r²SCAN_gap_without_the_coupling_eV": 4.02, "r²SCAN_gap_with_the_coupling_eV": 3.96, "valence_top_at": "near k = (0.25, 0.17, −0.25)", "conduction_bottom_at": "Γ", "valence_spin_splitting_meV": 0, "valence_spin_splitting_coefficient_α_eV_Å": 0, "conduction_spin_splitting_meV": 0, "conduction_spin_splitting_coefficient_α_eV_Å": 0}, "structure": {"cell": {"a": 9.475, "b": 10.011, "c": 9.566, "beta": 92.06}, "sites": [["Li", "4e", 0.1095, 0.1782, 0.0014], ["Li", "4e", 0.3921, 0.1779, -0.0018], ["Hg", "4e", 0.253, 0.6877, 0.5144], ["P", "4e", 0.0361, 0.6061, 0.7947], ["P", "4e", 0.2345, 0.5378, 0.2272], ["P", "4e", 0.2696, 0.0971, 0.3009], ["P", "4e", 0.498, 0.5999, 0.8009], ["O", "4e", 0.0292, 0.7276, 0.884], ["O", "4e", 0.0329, 0.6164, 0.6395], ["O", "4e", 0.0883, 0.0063, 0.6589], ["O", "4e", 0.1714, 0.5249, 0.8502], ["O", "4e", 0.24, 0.5151, 0.3833], ["O", "4e", 0.247, 0.2136, 0.3936], ["O", "4e", 0.2573, 0.114, 0.1462], ["O", "4e", 0.2646, 0.6777, 0.1851], ["O", "4e", 0.34, 0.0627, 0.6578], ["O", "4e", 0.4208, 0.0352, 0.3465], ["O", "4e", 0.4646, 0.7111, 0.8976], ["O", "4e", 0.4806, 0.616, 0.6463]], "relaxed_in": "r²SCAN", "starting_structure": "a measured one from the Crystallography Open Database"}, "ground_state": {"method": "r²SCAN", "program": "dft", "energy_above_hull_meV_per_atom": 0, "magnetic_order": "none"}, "notes_on_the_results": {"notes": ["Without the coupling, neither edge is a threefold level that lies clear of the other bands, so no split-off energy is given."]}, "run_times": {"this_property": ["r²SCAN+SOC single point with band energies (76 atoms, 16 k-points, with a search for the band edges over many further k-points): 72 s on 16 vCPUs (AMD EPYC)."]}}